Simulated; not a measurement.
{"formula": "C24H22Cl6N6O4Zn", "space_group": "C2", "property": "spin–orbit splittings at the band edges", "method": {"name": "r²SCAN with spin–orbit coupling", "program": "dft", "known_error": "In our tests on 11 semiconductors with no atom heavier than tellurium, r²SCAN's split-off energies were typically 5% under the measured ones (in Carrier and Wei, arXiv:cond-mat/0403409), while its gaps are usually too narrow, and its spin splittings have had only one test against measurement (Sakano et al., arXiv:1205.3005)."}, "notes": ["The bands, and so the gap, were made self-consistent with spin–orbit coupling, with no atom moved.", "Coordinates of k are in the reciprocal axes of the conventional cell.", "The remaining notes are on the crystal's structure and ground state.", "In a crystal of molecules, the gap in r²SCAN+rVV10 was typically 35 to 45% narrower than by G₀W₀ in our tests."], "structure": {"cell": {"a": 16.583, "b": 5.418, "c": 16.258, "beta": 105.28}, "sites": [["Zn", "2a", 0, 0.0062, 0], ["C", "4c", 0.0441, 0.4771, 0.709], ["C", "4c", 0.0857, 0.7276, 0.7125], ["C", "4c", 0.1261, 0.4311, 0.0039], ["C", "4c", 0.133, 0.1432, 0.9174], ["C", "4c", 0.1371, 0.0324, 0.3481], ["C", "4c", 0.1567, 0.8424, 0.4069], ["C", "4c", 0.1876, 0.4488, 0.7652], ["C", "4c", 0.1877, 0.0725, 0.2935], ["C", "4c", 0.2262, 0.6941, 0.4133], ["C", "4c", 0.224, 0.2398, 0.6414], ["C", "4c", 0.2358, 0.3398, 0.8514], ["C", "4c", 0.2415, 0.4276, 0.7023], ["O", "4c", 0.1133, 0.3097, 0.7349], ["O", "4c", 0.1626, 0.6921, 0.7764], ["N", "4c", 0.0946, 0.2042, 0.9769], ["N", "4c", 0.1806, 0.5121, 0.9645], ["N", "4c", 0.184, 0.3261, 0.9097], ["H", "4c", 0.0055, 0.4643, 0.7539], ["H", "4c", 0.0079, 0.4289, 0.6446], ["H", "4c", 0.0516, 0.8758, 0.7334], ["H", "4c", 0.0829, 0.1473, 0.3437], ["H", "4c", 0.0982, 0.7754, 0.6515], ["H", "4c", 0.1064, 0.5366, 0.0515], ["H", "4c", 0.1264, -0.0277, 0.8822], ["H", "4c", 0.1699, 0.1247, 0.638], ["H", "4c", 0.2089, 0.9496, 0.12], ["H", "4c", 0.2404, 0.5458, 0.4594], ["H", "4c", 0.2454, 0.6529, 0.1599], ["Cl", "4c", 0.0345, 0.7923, 0.1237], ["Cl", "4c", 0.0933, 0.7937, 0.4754], ["Cl", "4c", 0.1567, 0.3086, 0.2204]], "relaxed_in": "r²SCAN+rVV10", "starting_structure": "a measured one from the Crystallography Open Database"}, "values": {"r²SCAN_gap_without_the_coupling_eV": 4.37, "r²SCAN_gap_with_the_coupling_eV": 4.36, "valence_top_at": "near k = (0.5, 0.33, 0)", "conduction_bottom_at": "Γ", "valence_spin_splitting_meV": 8, "conduction_spin_splitting_meV": 0, "conduction_spin_splitting_coefficient_α_eV_Å": "under 0.05"}, "ground_state": {"method": "r²SCAN+rVV10", "program": "dft", "energy_above_hull_meV_per_atom": 336, "magnetic_order": "none"}, "notes_on_the_results": {"notes": ["Without the coupling, neither edge is a threefold level that lies clear of the other bands, so no split-off energy is given.", "Spins at the valence edge: the band's two branches lie 7.6 meV apart. The edge lies 0.193 Å⁻¹ from the zone-boundary point k = (0.5, 0.5, 0), where time reversal makes them meet, and 14 meV higher than the band there. That is more than the splitting, so the edge has been moved by something else, and no linear coefficient describes it.", "Spins at the conduction edge: the band's two branches lie within 1 meV of each other. Near Γ they have no splitting that is linear in k, or one with a coefficient under 0.05 eV Å."]}, "run_times": {"this_property": ["r²SCAN single point, 2 runs (63 atoms): 34 s (25 k-points) and 71 s (80 k-points) on 16 vCPUs (Intel Xeon).", "r²SCAN single point with band energies, 2 runs (63 atoms, 25 k-points): 48 s (bands at 35 k-points) and 88 s (bands at 50 k-points) on 16 vCPUs (Intel Xeon).", "r²SCAN+SOC single point with band energies (63 atoms, 25 k-points, with a search for the band edges over many further k-points): 92 s on 16 vCPUs (AMD EPYC).", "Together these used 89 vCPU-minutes."]}}